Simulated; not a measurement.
{"formula": "CuMn3Cl8", "space_group": "C2/m", "property": "magnetic ground state among collinear orders", "method": {"name": "r²SCAN+U+rVV10 (U = 1.7 eV on Mn)", "program": "dft", "known_error": "On oxides and halides with a U in our tests, it told rightly whether a magnet has a net moment or is an antiferromagnet in 158 of 184, missed measured ordered moments by 0.3 μB on average, and gave an order to 10 of 11 that really have none. Its competing phases and elements may have used any of our builds. Put on one zero, their energies agreed within 0.13 meV per atom in nine of ten, but about one magnetic run in fifty ended in another state."}, "notes": ["The moments are spins alone, and a site's is that within a sphere whose radius is about 0.4 of its atom's shortest bond.", "A label such as Mn1 counts that element's sites, in the structure's order.", "r²SCAN binds monovalent Cu in halides too weakly against divalent Cu and the metal, by 0.3 to 0.5 eV for each Cu atom in our tests against measurement. So it makes the real CuCl, CuBr and CuI unstable, and halides with less Cu too stable."], "caution": "Some of these results are doubtful; see the notes after them.", "values": {"magnetic_order": "antiferromagnetic", "kind_of_order_is_decided_in_this_method": true, "net_moment_μB_per_formula_unit": 0.0, "site_moments_μB": {"Cu": [0.6, -0.6], "Mn1": [4.48, -4.48], "Mn2": [4.47, -4.47], "Cl1": [0.13, -0.13], "Cl3": [0.04, -0.04]}, "list_of_orders": [{"order": "the ground state's order (spins opposed in none of the Cu–Mn2 pairs at 3.63 Å, all of the Mn1–Mn2 pairs at 3.63 Å, none of the Mn2–Mn2 pairs at 3.69 Å and none of the Cu–Mn1 pairs at 6.10 Å)", "energy_meV_per_magnetic_atom": -6.2}, {"order": "spins opposed in half of the Cu–Mn2 pairs at 3.63 Å, half of the Mn1–Mn2 pairs at 3.63 Å, all of the Mn2–Mn2 pairs at 3.69 Å and none of the Cu–Mn1 pairs at 6.10 Å", "energy_meV_per_magnetic_atom": -5.3}, {"order": "spins opposed in half of the Cu–Mn2 pairs at 3.63 Å, half of the Mn1–Mn2 pairs at 3.63 Å, none of the Mn2–Mn2 pairs at 3.69 Å and none of the Cu–Mn1 pairs at 6.10 Å", "energy_meV_per_magnetic_atom": -5.0}, {"order": "spins opposed in all of the Cu–Mn2 pairs at 3.63 Å, none of the Mn1–Mn2 pairs at 3.63 Å, none of the Mn2–Mn2 pairs at 3.69 Å and none of the Cu–Mn1 pairs at 6.10 Å", "energy_meV_per_magnetic_atom": -1.6}, {"order": "Cu opposed to Mn (spins opposed in all of the Cu–Mn2 pairs at 3.63 Å, none of the Mn1–Mn2 pairs at 3.63 Å, none of the Mn2–Mn2 pairs at 3.69 Å and all of the Cu–Mn1 pairs at 6.10 Å)", "energy_meV_per_magnetic_atom": -1.1}, {"order": "parallel spins", "energy_meV_per_magnetic_atom": 0}]}, "structure": {"cell": {"a": 12.458, "b": 7.373, "c": 7.222, "beta": 126.66}, "sites": [["Cu", "2a", 0, 0, 0], ["Mn", "2b", 0, 0.5, 0], ["Mn", "4e", 0.25, 0.25, 0], ["Cl", "4i", 0.2288, 0, 0.2291], ["Cl", "4i", 0.247, 0, 0.7579], ["Cl", "8j", 0.0003, 0.2511, 0.7592]], "relaxed_in": "r²SCAN+U+rVV10 (U = 1.7 eV on Mn)", "starting_structure": "a calculated one from the Alexandria database"}, "ground_state": {"method": "r²SCAN+U+rVV10", "program": "dft", "energy_above_hull_meV_per_atom": 22}, "notes_on_the_results": {"notes": ["By their coarse meshes of k-points, the list's energies can be several meV off.", "Spins are opposed in all of the Mn1–Mn2 pairs at 3.62 Å and in all of the Cu–Mn1 pairs at 3.69 Å.", "This is the lowest state found from 25 collinear starts. The list's distances and energies, per Cu or Mn atom, are from rougher runs with fewer k-points, on the structure relaxed from parallel spins. With the two compared states relaxed and with the full k-points, this state lies 6.5 meV per Cu or Mn atom below parallel spins. The list leaves out further states, from −4.9 up.", "The electrons with a U may settle in several states, and this is the lowest that a search found in this cell.", "The crystal has moments on Cu, which has no U, and in our tests on such compounds the gap in r²SCAN+U+rVV10 was typically a third of HSE06's."]}}